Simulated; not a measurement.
{"formula": "Sb2Se3", "space_group": "R-3c", "property": "band gap under pressure", "method": {"name": "r²SCAN+rVV10, from cells of slightly less and more volume with the shape and atoms relaxed, at 0 K", "program": "dft", "known_error": "In our tests of r²SCAN on nine mostly stiff crystals without moments, the gap's dE/d ln V was on average 1.0 eV from the measured one and its dE/dP 7 meV per GPa, though a soft crystal's error per GPa can be many times that."}, "notes": ["The remaining notes are on the crystal's structure and ground state.", "The ground state's two gaps alone don't show whether spin–orbit coupling has inverted the bands."], "caution": "Some of these results are doubtful; see the notes after them.", "structure": {"cell": {"a": 7.324, "c": 19.223}, "sites": [["Sb", "12c", 0, 0, 0.1577], ["Se", "18e", 0.2922, 0, 0.25]], "relaxed_in": "r²SCAN+rVV10", "starting_structure": "a calculated one from the Alexandria database"}, "values": {"gap_slope_with_pressure_meV_per_GPa": null, "gap_slope_with_log_volume_eV": null, "least_direct_gap_slope_with_log_volume_eV": null, "hydrostatic_bulk_modulus_GPa": 23.1}, "measured": ["Measured on Sb2Se3 (Pnma): bulk modulus 30 GPa (powder, pressure-volume equation of state)."], "ground_state": {"method": "r²SCAN+rVV10", "program": "dft", "energy_above_hull_meV_per_atom": 115, "band_gap_eV": 0.11, "band_gap_with_spin_orbit_eV": 0.07, "magnetic_order": "none"}, "notes_on_the_results": {"notes": ["With 1% less and more volume (steps of 0.01 in ln V), and the shape and atoms relaxed, the pressure changes by +0.24 and −0.23 GPa, which is a bulk modulus of 23.1 GPa. Each 1% of volume changes a by 0.61% and c by −0.21%.", "The r²SCAN+rVV10 gap falls under 0.05 eV, which counts as none, when squeezed, so no slope is given. From the squeezed cell to the stretched one, the conduction bands begin 0.029, 0.106 and 0.186 eV above the top of the valence bands.", "A small strain leads to a lower energy, so the structure may be unstable, and these results are for it with its symmetry kept.", "Spin–orbit coupling may invert the bands, and these values, which leave it out, could then be far off.", "The remaining notes are on the crystal's structure and ground state.", "The crystal lies 115 meV per atom above another structure of this formula, a measured one (COD 1537807) in space group Pnma, whose strongest bonds, judged by their lengths, form chains.", "In r²SCAN+rVV10, a gap as narrow as this crystal's is often half the real one, or less."]}, "run_times": {"this_property": ["r²SCAN+rVV10 relaxation in a fixed cell, 7 runs (10 atoms, 5×5×5 k-mesh): from 5 s (1 step) to 10 s (3 steps) on 16 vCPUs (AMD EPYC), summing to 52 s.", "r²SCAN+rVV10 single point with band energies, 3 runs (10 atoms): from 12 s (108 k-points, bands at 65 k-points) to 15 s (5×5×5 k-mesh, bands at 106 k-points) on 16 vCPUs (AMD EPYC), summing to 40 s.", "Together these used 25 vCPU-minutes."]}}